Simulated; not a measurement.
{"formula": "Cu2Mn3V(PO4)6", "space_group": "P1", "property": "relaxed structure and formation energy", "method": {"name": "r²SCAN+U (U = 1.7 eV on Mn and 1 eV on V)", "program": "dft", "known_error": "On oxides and halides with a U in our tests, it missed measured formation enthalpies by 0.03 eV per atom and volumes by 1% on average. Its competing phases and elements may have used any of our builds. Put on one zero, their energies agreed within 0.13 meV per atom in nine of ten, but about one magnetic run in fifty ended in another state."}, "notes": ["A learned potential took the relaxation's first steps, and DFT finished it. No distortion of lower symmetry was looked for, except any that an order of spins or orbitals brings, so the crystal may be unstable against one.", "The hull is built from a list of measured and predicted phases of these elements, in the same method. Most of those were relaxed by a learned potential and then loosely by DFT, which in a few left the potential's cell as it was.", "The energies of the metals with a U, and of O₂, F₂ and Cl₂, each have a shift that is fitted to measured formation enthalpies.", "A label such as Cu1 counts that element's sites, in the structure's order.", "The formation energy is relative to fcc Cu, Mn's fitted energy, V's fitted energy, black P (measured enthalpies usually start from red P or else from white P, which lies higher) and O₂'s fitted energy.", "r²SCAN binds monovalent Cu in oxides too weakly against divalent Cu and the metal, by about 0.1 eV for each Cu atom in our test against measurement. So it makes Cu₂O unstable against CuO and Cu, though the real one is stable.", "r²SCAN+U can choose the wrong magnetic order, or give one to a crystal that really has none.", "With a U, an order of the d orbitals can distort a crystal far more than it really does."], "caution": "Some of these results are doubtful; see the notes after them.", "values": {"formation_energy_eV_per_atom": -2.156, "energy_above_hull_meV_per_atom": 62, "band_gap_eV": 0.46, "gap_is_direct": false, "least_direct_gap_eV": 0.66, "density_g_per_cm3": 3.56, "volume_Å3_per_atom": 11.81, "magnetic_order": "ferrimagnetic", "kind_of_order_is_decided_in_this_method": false, "net_moment_μB_per_formula_unit": 6.0, "dimensions_of_bonding": 3, "is_polar": true, "nearest_neighbours_Å": {"P–O": 1.49, "Mn–O": 1.83, "V–O": 1.84, "Cu–O": 1.94}, "neighbours": {"Cu1": "6 O (4 at 1.98 to 2.10 and 2 at 2.43 to 2.66 Å)", "Cu2": "6 O at 1.94 to 2.35 Å", "Mn1 and Mn2": "6 O (5 at 1.86 to 2.08 and 1 at 2.41 to 2.45 Å) [MnO₆ octahedron, uneven bonds, angles 71 to 106°]", "Mn3": "6 O at 1.83 to 1.98 Å [MnO₆ octahedron, angles 76 to 100°]", "V": "6 O at 1.84 to 2.02 Å [VO₆ octahedron, uneven bonds, angles 76 to 98°]", "P1, P2, P3, P4, P5 and P6": "4 O at 1.49 to 1.58 Å", "O1, O5 and O9": "1 P at 1.52 to 1.54 Å and 1 V at 1.84 to 1.91 Å (P–O–V 151 to 161°)", "O2 and O6": "1 P at 1.58 Å, 1 V at 2.01 to 2.02 Å and 1 Cu at 1.98 to 2.10 Å", "O3, O11 and O14": "1 P at 1.54 to 1.55 Å, 1 Mn at 1.86 to 1.90 Å (P–O–Mn 130 to 137°) and 1 Cu at 2.29 to 2.43 Å", "O4, O8, O12, O13, O17, O20 and O21": "1 P at 1.49 to 1.53 Å and 1 Mn at 1.86 to 2.08 Å (P–O–Mn 144 to 156°)", "O7 and O18": "1 P at 1.52 Å, 1 Cu at 1.94 to 1.95 Å (P–O–Cu 149 to 151°) and 1 Mn at 2.41 to 2.45 Å", "O10, O15, O19 and O23": "1 P at 1.54 to 1.58 Å, 1 Mn at 1.96 to 1.98 Å and 1 Cu at 2.00 to 2.13 Å", "O16 and O24": "1 P at 1.53 Å and 1 Mn at 1.83 to 1.85 Å (P–O–Mn 149 to 159°)", "O22": "1 P at 1.55 Å, 1 V at 1.85 Å (P–O–V 142°) and 1 Cu at 2.66 Å"}, "shortest_distances_of_other_pairs_Å": {"Cu–Mn": 2.93, "Cu–V": 2.96}, "lowest_mixture_of_other_formulas": [{"formula": "MnPO4", "space_group": "P2_1/c", "share_of_atoms": 0.5, "formation_energy_eV_per_atom": -2.34, "structure_is_by_analogy": true}, {"formula": "Cu2P2O7", "space_group": "C2/c", "share_of_atoms": 0.306, "formation_energy_eV_per_atom": -1.905, "structure_is_from": "the Materials Project"}, {"formula": "VO(PO4)", "space_group": "P4/n", "share_of_atoms": 0.194, "formation_energy_eV_per_atom": -2.397, "structure_is_from": "the Materials Project"}], "energy_above_that_mixture_meV_per_atom": 62}, "structure": {"cell": {"a": 8.091, "b": 8.374, "c": 8.442, "alpha": 116.62, "beta": 92.53, "gamma": 118.36}, "sites": [["Cu", "1a", 0, 0, 0], ["Cu", "1a", 0.4871, 0.9861, 0.4922], ["Mn", "1a", 0.3528, 0.2827, 0.6409], ["Mn", "1a", 0.6269, 0.6964, 0.3363], ["Mn", "1a", 0.8476, 0.2744, 0.1329], ["V", "1a", 0.1303, 0.7022, 0.8436], ["P", "1a", 0.0267, 0.7677, 0.2334], ["P", "1a", 0.2445, 0.5097, 0.4578], ["P", "1a", 0.434, 0.1977, 0.95], ["P", "1a", 0.5521, 0.785, 0.0284], ["P", "1a", 0.7303, 0.4599, 0.5106], ["P", "1a", 0.9497, 0.206, 0.7462], ["O", "1a", 0.0195, 0.438, 0.8219], ["O", "1a", 0.0509, 0.8129, 0.0705], ["O", "1a", 0.0905, 0.3469, 0.2579], ["O", "1a", 0.1034, 0.1624, 0.6809], ["O", "1a", 0.1773, 0.6243, 0.6083], ["O", "1a", 0.2246, 0.0037, 0.9139], ["O", "1a", 0.2253, 0.9144, 0.39], ["O", "1a", 0.2972, 0.3761, 0.4948], ["O", "1a", 0.3826, 0.8064, 0.9723], ["O", "1a", 0.4184, 0.6912, 0.447], ["O", "1a", 0.4391, 0.1782, 0.7597], ["O", "1a", 0.4549, 0.397, 0.0979], ["O", "1a", 0.5357, 0.5897, 0.8777], ["O", "1a", 0.5428, 0.803, 0.2165], ["O", "1a", 0.5582, 0.2804, 0.5237], ["O", "1a", 0.5936, 0.1619, 0.9973], ["O", "1a", 0.6815, 0.5961, 0.4756], ["O", "1a", 0.7499, 0.0547, 0.5901], ["O", "1a", 0.7608, 0.9833, 0.0688], ["O", "1a", 0.7978, 0.3433, 0.3595], ["O", "1a", 0.8762, 0.8159, 0.3007], ["O", "1a", 0.8881, 0.619, 0.7082], ["O", "1a", 0.9312, 0.1664, 0.9127], ["O", "1a", 0.9499, 0.5314, 0.1499]], "relaxed_in": "r²SCAN+U (U = 1.7 eV on Mn and 1 eV on V)", "before_relaxation": {"source": "a calculated one from the Materials Project", "space_group": "R3", "cell": {"a": 8.583, "c": 20.867}, "sites": [["Cu", "3a", 0, 0, 0], ["Cu", "3a", 0, 0, 0.4981], ["Mn", "3a", 0, 0, 0.142], ["Mn", "3a", 0, 0, 0.6418], ["Mn", "3a", 0, 0, 0.8566], ["V", "3a", 0, 0, 0.3566], ["P", "9b", 0.0003, 0.7073, 0.2491], ["P", "9b", 0.0009, 0.2922, 0.7489], ["O", "9b", 0.0024, 0.1969, 0.6872], ["O", "9b", 0.005, 0.8118, 0.3099], ["O", "9b", 0.0159, 0.1809, 0.4191], ["O", "9b", 0.0237, 0.8387, 0.9238], ["O", "9b", 0.1351, 0.6667, 0.8538], ["O", "9b", 0.1372, 0.4666, 0.4777], ["O", "9b", 0.1709, 0.4844, 0.743], ["O", "9b", 0.1708, 0.6863, 0.2435]]}}, "notes_on_the_results": {"notes": ["The crystal's relaxation began in space group R3 with 36 atoms in the primitive cell, and didn't keep that symmetry.", "Through its 6 O, Cu1 shares faces with 1 Mn and 1 V, and corners with 6 P. Through its 6 O, Cu2 shares faces with 2 Mn, and corners with 6 P. Through its 6 O, each Mn shares a face with 1 Cu, and corners with 6 P. Through its 6 O, V shares a face with 1 Cu, and corners with 6 P. Through its 4 O, each P shares corners with 2 Cu, 3 Mn and 1 V.", "No other structure of this formula was found to lie lower.", "The magnetic order is undecided, since the lowest states are too close to rank with confidence.", "Occupations of the d shells' natural orbitals, out of 1 for each spin, with U = 1.7 eV on Mn and 1 eV on V: Mn1, majority 0.99 × 3, 0.98, 0.41 and minority 0.23, 0.13, 0.09, 0.07, 0.06; Mn3, majority 0.99 × 3, 0.47, 0.45 and minority 0.30, 0.28, 0.16, 0.14, 0.12; Mn2, majority 0.99 × 3, 0.98, 0.39 and minority 0.23, 0.13, 0.09, 0.07, 0.06; V, majority 0.98, 0.32, 0.28, 0.24, 0.23 and minority 0.29, 0.26, 0.19, 0.18, 0.11.", "The electrons with a U may settle in several states, and this is the lowest that a search found in this cell. The orbitals with a U have less symmetry than the starting structure, and the atoms were free to follow.", "The band gap runs from the top of the valence bands at the zone-boundary point k = (0, 0, 0.5) in the majority spin to the bottom of the conduction bands at the zone-boundary point k = (0.5, −0.5, 0) in the other. The least direct gap within one spin lies at the zone-boundary point k = (0.5, −0.5, 0). Here k is in the reciprocal axes of the conventional cell.", "The crystal has moments on Cu, which has no U, and in our tests on such compounds the gap in r²SCAN+U was typically a third of HSE06's."]}, "run_times": {"relaxation_and_ground_state": ["The learned potential PET-OMat, first guess at the structure, which DFT may not use (36 atoms): 9 s on 4 vCPUs (Intel Xeon).", "r²SCAN+U single point (36 atoms, 3×3×3 k-mesh, spin-polarised): 56 s on 16 vCPUs (AMD EPYC).", "r²SCAN+U search for the lowest filling of the orbitals, 3 runs (36 atoms, spin-polarised, light settings): from 56 s (8 k-points) to 26 min (9 k-points) on 4 vCPUs (AMD EPYC), summing to 46 min.", "r²SCAN+U single point, 94 runs (spin-polarised): from 20 s (36 atoms, 3×3×3 k-mesh, light settings) to 3.9 min (72 atoms, 60 k-points) on 16 vCPUs (AMD EPYC), summing to 87 min.", "r²SCAN+U relaxation, 5 runs (spin-polarised): from 66 s (36 atoms, 48 k-points, 2 steps) to 9.6 min (36 atoms, 98 k-points, 22 steps) on 16 vCPUs (AMD EPYC), summing to 19 min.", "r²SCAN+U single point with band energies, 2 runs (36 atoms, 120 k-points, spin-polarised): 1.7 min (bands at 52 k-points) and 4.5 min (bands at 199 k-points) on 16 vCPUs (AMD EPYC).", "Together these used 33 vCPU-hours."]}}